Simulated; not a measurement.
{"formula": "CaAg2NpCl8", "space_group": "P2/m", "property": "orbital make-up of the electronic states", "method": {"name": "r²SCAN+rVV10, with Löwdin's projections of the states", "program": "our DFT code", "known_error": "In our tests on 61 crystals, our DFT code and VASP agreed within 0.05 eV on a centre and 1 point on a share nine times in ten, but another choice of orbitals often changes a share by 10 to 60% of itself, and typically moves a centre by 0.1 eV, or by 0.3 for an early metal's d and 0.7 for a metal's p."}, "notes": ["Our DFT code projects the states on free atoms' orbitals, made orthogonal by Löwdin's method, and our own script averages over energy, so counts and shares are approximate.", "A shell's centre is the mean energy of the middle 80% of its filled states, over all its element's atoms, and its marks are the means around their 10% and 90% points. Its count includes its share of the bonds, so a formally empty shell has one too.", "Energies are from the valence-band top, and states are counted down to −12 eV, or −17 for Np 6d and Cl 3p. A shell may have gaps between its marks, so its centre is a mean and needn't be a level. Weight in a distant band can pull a mark far out, and the centre too.", "In reality the 5f states of Np are much changed by spin–orbit coupling and by correlation, which are left out, so their figures are only a rough guide.", "The shares of the highest filled and the lowest empty state are means over any states that are degenerate with them. Those within 0.3 eV can differ, since a flatter band nearby can outweigh that state.", "The rest of the states lies in shells that aren't named, such as most elements' outer s, or in no orbital, as between the atoms. Most metals' empty p shells aren't projected on, so their neighbours' counts and shares take in part of that weight.", "The empty d shell of Ca is projected on for the shares, and not for the counts.", "The d shells of Ca and Np are wide enough to take in part of the neighbours' states, so their weight in the filled states can be too high.", "The remaining notes are on the crystal's structure and ground state.", "A partly filled 5f shell has several states in r²SCAN, and a calculation can end in one that is up to 0.1 eV per atom above the lowest, with another gap and another ranking of the magnetic orders.", "The ground state's moments on neptunium are the spins alone, without the orbital moments that spin–orbit coupling brings. The real moments on neptunium, and their order, may be quite different, or they may vanish.", "r²SCAN puts the filled 5f levels of neptunium too high and the empty ones too low, so the real gap may be much wider than r²SCAN's, as it was by 1.5 to 2 eV in our tests of three dioxides.", "r²SCAN+rVV10 can choose the wrong magnetic order, or give one to a crystal that really has none."], "caution": "The crystal's structure or ground state is in some doubt; see the notes after the results.", "structure": {"cell": {"a": 6.113, "b": 8.129, "c": 6.397, "beta": 92.85}, "sites": [["Ag", "2i", 0, 0.2404, 0], ["Ca", "1g", 0.5, 0, 0.5], ["Np", "1h", 0.5, 0.5, 0.5], ["Cl", "2m", 0.2421, 0, 0.1584], ["Cl", "2n", 0.2409, 0.5, 0.1642], ["Cl", "4o", 0.264, 0.2632, 0.6537]], "relaxed_in": "r²SCAN+rVV10", "starting_structure": "a calculated one from the Alexandria database"}, "values": {"filled_shells": {"Ag 4d": {"electrons_per_atom": 9.9, "centre_eV": -1.84, "lower_mark_eV": -3.6, "upper_mark_eV": -0.5}, "Np 6d": {"electrons_per_atom": 2.1, "centre_eV": null, "lower_mark_eV": null, "upper_mark_eV": -2.4}, "Np 5f": {"electrons_per_atom": 3.9, "centre_eV": -1.37, "lower_mark_eV": -3.2, "upper_mark_eV": -0.7}, "Cl 3p": {"electrons_per_atom": 5.5, "centre_eV": -2.99, "lower_mark_eV": -4.3, "upper_mark_eV": -1.2}}, "shares_within_0.3_eV_of_the_valence_band_top_percent": {"Ag 4d": 47, "Cl 3p": 46, "Np 5f": 4, "Ca 3d": 1, "Np 6d": 1, "the rest": 2}, "shares_within_0.3_eV_of_the_conduction_band_bottom_percent": {"Np 5f": 87, "Cl 3p": 10, "Ag 4d": 1, "the rest": 2}, "shares_of_the_highest_filled_state_percent": {"Cl 3p": 49, "Ag 4d": 43, "Np 5f": 7, "the rest": 1}, "shares_of_the_lowest_empty_state_percent": {"Np 5f": 84, "Cl 3p": 12, "Ag 4d": 1, "Ca 3d": 1, "the rest": 2}}, "ground_state": {"method": "r²SCAN+rVV10", "program": "our DFT code", "energy_above_hull_meV_per_atom": 32, "magnetic_order": "antiferromagnetic", "kind_of_order_is_decided_in_this_method": false}, "notes_on_the_results": {"notes": ["Part of Np 6d lies far down, among the s bands, which pull its lower mark down to −15.4 eV, and can pull its centre too, which comes out at −6.01 eV, so neither is given as a value.", "The remaining notes are on the crystal's structure and ground state.", "The crystal's relaxation began in space group P-1 with 12 atoms in the primitive cell, and ended within 0.03 Å of the higher symmetry of space group P2/m.", "The crystal's strongest bonds, judged by their lengths, formed layers before its relaxation, and now form a three-dimensional network.", "The magnetic order is undecided, since the lowest states are too close to rank with confidence.", "The gap depends on the order: in r²SCAN+rVV10 and on the same k-points, another state, with a net moment of 3.0 μB per formula unit, has a gap that is 0.10 eV narrower."]}, "run_times": {"this_property": ["Our DFT code, r²SCAN+rVV10 single point with density of states, 2 runs (24 atoms, 45 k-points, 324-point k-mesh for the density of states, spin-polarised): 12 min each on 16 vCPUs (Intel Xeon).", "Of these, the runs added for the analysis of the shells (methods run: r²SCAN+rVV10) used 3.3 vCPU-hours.", "Of these, the runs added for the analysis of the band edges (methods run: r²SCAN+rVV10) used 3.3 vCPU-hours.", "A calculation may also rest on runs that weren't added for it."]}}